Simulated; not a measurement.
{"formula": "SnPO3F", "space_group": "P2_1/c", "property": "surface energy and band edges", "of": {"face": "(0 1 0)", "termination": "OF, with Sn at 0.64 Å beneath it as cut"}, "method": {"name": "r²SCAN+rVV10 on a slab, with HSE06 for the band edges that are marked so", "program": "dft", "known_error": "In our tests on ten faces, ionisation energies were on average 0.4 eV off in HSE06 and 0.8 in r²SCAN, and up to 1.1 and 1.7 too low (MgO), and seven faces' affinities 0.3 and 0.4 eV off on average, and up to 0.9 and 1.2; the surface energy is untested."}, "notes": ["Layers, chains or molecules can stay where the learned potential left them, with forces under the limit, so the outer atoms' moves are unsure.", "The cut breaks only long contacts, 7.2 Sn–O (2.92 Å) per nm², for the two new faces together.", "The slab is bare and stoichiometric. A learned potential (PET-OMat) chose its cut and starting positions, from which r²SCAN+rVV10 relaxed it, with its middle held. A reconstruction may have been missed.", "The values leave out spin–orbit coupling.", "The remaining notes are on the crystal's structure and ground state.", "The gap in r²SCAN+rVV10 is typically 20 to 30% too narrow, by our tests."], "values": {"surface_energy_J_per_m2": 0.18, "ionisation_energy_eV": 6.48, "electron_affinity_eV": 2.8, "ionisation_energy_hse06_eV": 6.87, "electron_affinity_hse06_eV": 2.42, "gap_at_face_eV": 3.68, "tensile_surface_stress_averaged_over_directions_N_per_m": 0.2, "outer_atoms_move_out_from_slab_middle_A": {"O": -0.03, "F": 0.09}}, "structure": {"cell": {"a": 4.623, "b": 12.443, "c": 6.099, "beta": 98.1}, "sites": [["Sn", "4e", 0.0289, 0.1249, 0.2655], ["P", "4e", 0.4029, 0.6483, 0.8419], ["O", "4e", 0.2132, 0.7302, 0.7071], ["O", "4e", 0.2401, 0.5752, 0.9829], ["O", "4e", 0.3138, 0.1948, 0.5387], ["F", "4e", 0.4998, 0.5718, 0.6614]], "relaxed_in": "r²SCAN+rVV10", "starting_structure": "a calculated one from the Materials Project", "slab": {"atoms": 48, "thickness_A": 24.9, "surface_cell": {"a": 4.62, "b": 6.1, "gamma": 98.1}}}, "ground_state": {"method": "r²SCAN+rVV10", "program": "dft", "energy_above_hull_meV_per_atom": 0, "magnetic_order": "none"}, "run_times": {"this_property": ["The learned potential PET-OMat, first guess at the structure, which DFT may not use (24 atoms): 13 s on 4 vCPUs (AMD EPYC).", "The learned potential PET-OMat, screening and relaxations of candidate slabs, 4 runs: from 3.7 min (at most 128 atoms, 1 face) to 20 min (at most 128 atoms, 14 faces) on 16 vCPUs, summing to 36 min.", "r²SCAN+rVV10 relaxation in a fixed cell, 6 runs (cell with vacuum): from 12 s (24 atoms, 12 k-points, 5 steps) to 5.7 min (144 atoms, 4 k-points, 8 steps) on 16 vCPUs, summing to 13 min.", "r²SCAN+rVV10 single point, 9 runs: from 10 s (24 atoms, 20 k-points, cell with vacuum) to 85 s (144 atoms, 4 k-points, cell with vacuum) on 16 vCPUs (AMD EPYC), summing to 5.6 min.", "r²SCAN+rVV10 single point, 3 runs (24 atoms): from 15 s (6 k-points, cell with vacuum) to 18 s (40 k-points) on 4 vCPUs (AMD EPYC), summing to 49 s.", "r²SCAN+rVV10 single point with band energies, 3 runs (cell with vacuum): from 45 s (48 atoms, 20 k-points, bands at 29 k-points) to 2.3 min (144 atoms, 6 k-points, bands at 17 k-points) on 16 vCPUs (AMD EPYC), summing to 5.3 min.", "r²SCAN+rVV10 single point with band energies, 2 runs (24 atoms, bands at 1 k-point): 14 s (20 k-points) and 16 s (18 k-points) on 4 vCPUs (AMD EPYC).", "HSE06 single point with band energies (24 atoms, 18 k-points, bands at 1 k-point): 22 s on 16 vCPUs (AMD EPYC).", "HSE06 single point, 2 runs (cell with vacuum): 91 s (24 atoms, 6 k-points) and 32 min (96 atoms, 2 k-points) on 16 vCPUs (AMD EPYC).", "HSE06 single point (96 atoms, 2 k-points, cell with vacuum): 33 min on 32 vCPUs (AMD EPYC).", "Together these used 43 vCPU-hours.", "These runs were for 3 cuts of its faces together."]}}